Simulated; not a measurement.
{"fragment": "CH2NH2", "formula": "CH4N", "face": "C54-TiSi₂(131)", "about": "Part of a network of reactions for the thermal atomic layer deposition of TiSi2 on itself. The slab was cut from the crystal at rev-vdW-DF2's lattice (a = 4.805, b = 8.267, c = 8.541 Å), and is 7.5 Å thick, with its lowest 50% of atoms held and Si and Ti outermost. In rev-vdW-DF2 its surface energy is 10% above that of the lowest face that was tried, (111), at chemical potentials midway between those of the film's equilibria with its two neighbouring solids. In rev-vdW-DF2's tests of this slab with Cl, CO and an adatom, a finer k-mesh than the energies' moved an energy of adsorption by up to 0.01 eV (0.8%), a wider cell (where the site was the same) by 0.008 eV (0.5%), and more held layers by 0.01 eV (0.7%), where the percentages are of those energies' mean size. By rev-vdW-DF2's static energies this ending would take up more Si even at the film's Si-poor limit, so a lone fragment here binds to a face that would probably be partly covered. The film is taken to be this form of the crystal, though it may grow in another, or be amorphous.", "method": "Plane-wave PAW DFT. rev-vdW-DF2 made the structures and vibrations, from starts that learned potentials proposed, and r²SCAN+rVV10, optB88-vdW and RPBE are single points on those structures. optB88-vdW is close kin to rev-vdW-DF2, so their agreement shows little, and RPBE has no dispersion, so it binds large fragments too weakly. A star marks what is adsorbed. Each fragment is alone in its cell on a clean face, where a film that grows is crowded and rough. Energies are electronic, with no zero-point energy unless they say so. The slab is Ti24Si48, with its lowest 36 atoms held, in a cell of 1.11 nm² by 22.5 Å, with a dipole correction. Its k-mesh is 2×2 shifted for structures and 3×3 shifted for energies, which are extrapolated from a Gaussian smearing of 0.2 eV. Each energy had a search for lower electronic states. rev-vdW-DF2's also tested for a magnet, and the other methods have spin only where it found one. Free molecules and solids were relaxed in rev-vdW-DF2 too, in cells and meshes of their own, and each method has one cutoff for them and the slab. Atoms count as bonded within 1.22 times the sum of their covalent radii plus 0.1 Å, and hollows of different stacking aren't told apart. Wavenumbers are with the slab held still, so by the reduced mass the stretch of a bond to one of its atoms is too low, by up to about half where that atom is much the lighter.", "search": "The learned potential PET-MAD relaxed 40 starts, which were made by docking it at random sites. It then tried 16 changes to the lowest. Another learned potential relaxed 96 more starts. DFT relaxed 5 of the proposed structures.", "known_errors": ["Against 9 binding energies of H, O and small molecules on Ru, Rh and Ir, derived from measurements, the mean absolute error was 0.33 eV (29% of the mean size) in rev-vdW-DF2, 0.49 (43%) in r²SCAN+rVV10, 0.33 (29%) in optB88-vdW and 0.29 (25%) in RPBE. In rev-vdW-DF2, all of them were too strong. RPBE's error is mostly that of NH₃ and two alkanes, which it binds too weakly or not at all. In rev-vdW-DF2, 7 differences between them of over 0.2 eV (0.61 on average) were 25% off, and 100% had the right sign. So rev-vdW-DF2 missed our pass mark (0.2 eV and 25%, with differences under 50% off and 85% right in sign). Trends between faces are barely tested. No measured case had a halogen, a precursor or a large ligand, or was on Mo or a compound.", "A random 75 early fragments were searched again, about three times as hard and from another seed. In rev-vdW-DF2 that found a state over 0.1 eV lower (3% of a mean formation energy) in 6 of them, by at most 0.8 eV. The larger ones among them had had about 50 to 65 starts on PET-MAD, where later ones have 112."], "formation_energy_eV": {"reaction": "CH4(g) + NH3(g) → CH2NH2* + 1.5 H2(g)", "rev-vdW-DF2": 0.03, "r²SCAN+rVV10": 0.06, "optB88-vdW": -0.01, "RPBE": 0.83, "range": "0.84 eV, 361% of their mean size (0.07 eV without RPBE)", "signs": "too near zero to tell"}, "in_rev-vdW-DF2": {"bonded": "C to 1 Si; N to 1 Ti", "bonds_to_the_slab_Å": {"C1–Si(s)": [1.96], "N4–Ti(s)": [2.22]}, "own_bonds_Å": {"C1–H2": 1.1, "C1–H3": 1.1, "C1–N4": 1.5, "N4–H5": 1.03, "N4–H6": 1.03}, "bader_charge_e": -0.59, "bader_charges_e": {"C1": -0.31, "H2": 0.02, "H3": 0.02, "N4": -1.06, "H5": 0.37, "H6": 0.37}, "work_function_eV": {"clean": 4.38, "with_it": 3.69}, "d_band_centre_of_the_bonded_atoms_when_clean_eV": 0.95, "largest_move_of_a_slab_atom_Å": 0.12, "poses_and_their_eV_above_it_on_the_structures_mesh": [["C to 1 Si; N to 1 Ti", 0.0], ["C to 1 Si and 1 Ti; H to 1 Ti; N to 1 Ti", 0.12], ["C to 2 Ti; N to 1 Ti", 0.21], ["C to 1 Ti; N to 1 Ti", 0.32]], "structure_Å": "C1 0.00 0.00 1.88; H2 -0.34 0.76 2.60; H3 -0.52 -0.95 2.08; N4 1.48 -0.24 2.01; H5 1.68 -0.96 2.72; H6 1.94 0.62 2.32; Si(s) -0.36 0.56 0.03; Ti(s) 2.29 -0.61 -0.02"}, "run_times": ["a search for a fragment's poses with the learned potential PET-MAD (78 atoms): 140 s on 16 vCPUs (Intel Xeon).", "relaxations with a learned potential, and not DFT (78 atoms): 15 s on one shared H100.", "rev-vdW-DF2 relaxation of a slab, 6 runs (72 to 78 atoms): 31 to 215 s each on 16 vCPUs (AMD EPYC, Intel Xeon).", "rev-vdW-DF2 single point on a slab, with a search for lower electronic states, 3 runs (72 to 78 atoms): 17 to 180 s each on 16 vCPUs (AMD EPYC, Intel Xeon).", "r²SCAN+rVV10 single point on a slab, with a search for lower electronic states, 2 runs (72 to 78 atoms): 97 to 139 s each on 16 vCPUs (AMD EPYC, Intel Xeon).", "optB88-vdW single point on a slab, with a search for lower electronic states, 2 runs (72 to 78 atoms): 25 to 41 s each on 16 vCPUs (AMD EPYC).", "RPBE single point on a slab, with a search for lower electronic states, 2 runs (72 to 78 atoms): 28 to 38 s each on 16 vCPUs (Intel Xeon).", "rev-vdW-DF2 force constants of an adsorbate by finite differences in the DFT code (78 atoms): 978 s on 16 vCPUs (AMD EPYC)."]}